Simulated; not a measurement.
{"formula": "Sc3MgPt4", "space_group": "P4/mmm", "property": "relaxed structure and formation energy", "method": {"name": "r²SCAN", "program": "our DFT code", "known_error": "On alloys and other crystals with few anions or none in our tests, it missed measured formation enthalpies by 0.05 eV per atom and volumes by 1.5% on average. Its competing phases and elements may have used any of our builds. Put on one zero, their energies agreed within 0.13 meV per atom in nine of ten, but about one magnetic run in fifty ended in another state."}, "notes": ["A learned potential took the relaxation's first steps, and DFT finished it. No distortion of lower symmetry was looked for, except any that an order of spins or orbitals brings, so the crystal may be unstable against one.", "The values with spin–orbit coupling rest on a further run, with no atom moved. All the others leave it out. In our tests on six compounds, our DFT code and VASP differed by 0.01 eV per atom on average in the coupling's effect on the formation energy.", "The hull is built from a list of measured and predicted phases of these elements, in the same method. Most of those were relaxed by a learned potential and then loosely by DFT, which in a few left the potential's cell as it was.", "In our tests the cohesive energies of 22 transition metals missed by 0.4 eV per atom on average, and a compound carries its elements' errors in proportion.", "The states at the Fermi level are averaged over about 0.1 eV.", "A label such as Sc1 counts that element's sites, in the structure's order.", "The formation energy is relative to hcp Sc (ferromagnetic in r²SCAN, unlike the real metal; the moments lower that metal by about 40 meV per Sc atom), hcp Mg and fcc Pt.", "Our list of phases has no other structure of this formula, so none was compared."], "structure": {"cell": {"a": 4.605, "c": 6.489}, "sites": [["Sc", "1a", 0, 0, 0], ["Sc", "1b", 0, 0, 0.5], ["Sc", "1c", 0.5, 0.5, 0], ["Mg", "1d", 0.5, 0.5, 0.5], ["Pt", "4i", 0, 0.5, 0.2489]], "relaxed_in": "r²SCAN", "before_relaxation": {"source": "a calculated one from the Alexandria database", "space_group": "P4/mmm", "cell": {"a": 4.639, "c": 6.5}, "sites": [["Sc", "1a", 0, 0, 0], ["Sc", "1b", 0, 0, 0.5], ["Sc", "1c", 0.5, 0.5, 0], ["Mg", "1d", 0.5, 0.5, 0.5], ["Pt", "4i", 0, 0.5, 0.2492]]}}, "values": {"formation_energy_eV_per_atom": -1.219, "energy_above_hull_meV_per_atom": 11, "cohesive_energy_eV_per_atom": 5.78, "band_gap_eV": 0.0, "states_at_fermi_level_per_eV_per_atom": 0.49, "unenhanced_sommerfeld_coefficient_mJ_per_K2_per_mol_of_atoms": 1.15, "density_g_per_cm3": 11.34, "volume_Å3_per_atom": 17.2, "magnetic_order": "none", "formation_energy_with_spin_orbit_eV_per_atom": -1.188, "band_gap_with_spin_orbit_eV": 0.0, "states_at_fermi_level_with_spin_orbit_per_eV_per_atom": 0.47, "dimensions_of_bonding": 3, "is_polar": false, "nearest_neighbours_Å": {"Sc–Pt": 2.81, "Mg–Pt": 2.82}, "neighbours": {"Sc1": "8 Pt at 2.81 Å and 6 Sc (2 at 3.24 and 4 at 3.26 Å)", "Sc2": "8 Pt at 2.82 Å, 2 Sc at 3.24 Å and 4 Mg at 3.26 Å", "Sc3": "8 Pt at 2.81 Å, 2 Mg at 3.24 Å and 4 Sc at 3.26 Å", "Mg": "8 Pt at 2.82 Å and 6 Sc (2 at 3.24 and 4 at 3.26 Å)", "Pt": "6 Sc (4 at 2.81 and 2 at 2.82 Å), 2 Mg at 2.82 Å and 6 Pt (1 at 3.23 and 5 at 3.26 Å)"}, "lowest_mixture_of_other_formulas": [{"formula": "ScPt", "space_group": "Cmcm", "share_of_atoms": 0.5, "formation_energy_eV_per_atom": -1.32, "structure_is_from": "OQMD"}, {"formula": "ScMgPt2", "space_group": "P4/mmm", "share_of_atoms": 0.5, "formation_energy_eV_per_atom": -1.14, "structure_is_from": "OQMD"}], "energy_above_that_mixture_meV_per_atom": 11}, "notes_on_the_results": {"notes": ["The ScPt in the mixture lies 15 meV per atom below a measured form, which is in space group Pm-3m (COD 1523662).", "The relaxed crystal is itself among the listed phases, one from Alexandria.", "No lower state came from starting with parallel spins."]}, "run_times": {"relaxation_and_ground_state": ["The learned potential PET-MAD, first guess at the structure, which DFT may not use (8 atoms): 8 s on 4 vCPUs (AMD EPYC).", "Our DFT code, r²SCAN single point, 5 runs (8 atoms): from 9 s (64 k-points, spin-polarised) to 13 s (640 k-points) on 4 vCPUs (AMD EPYC), summing to 55 s.", "Our DFT code, r²SCAN relaxation (8 atoms, 256 k-points, 6 steps): 19 s on 4 vCPUs (AMD EPYC).", "Our DFT code, r²SCAN relaxation (8 atoms, 640 k-points, 4 steps): 14 s on 16 vCPUs (AMD EPYC).", "Our DFT code, r²SCAN single point with band energies (8 atoms, 360 k-points, bands at 157 k-points): 12 s on 4 vCPUs (AMD EPYC).", "Our DFT code, r²SCAN single point with density of states (8 atoms, 245 k-points, 1,960-point k-mesh for the density of states): 12 s on 4 vCPUs (AMD EPYC).", "Our DFT code, r²SCAN+SOC single point with density of states (8 atoms, 245 k-points, 1,960-point k-mesh for the density of states): 23 s on 16 vCPUs (AMD EPYC).", "Together these used 17 vCPU-minutes."]}}